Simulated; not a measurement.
{"material": "PbI₂ on SiH", "family": "stacked monolayers of unlike semiconductors", "design": {"first": "SiH", "second": "PbI2"}, "what": "The band offsets of one monolayer on another. The barrier for an electron is the second sheet's conduction edge less the first's, and for a hole the first's valence edge less the second's. Where a sheet's two faces are of different elements, the one named last faces the other sheet. A polar sheet's free structure may be given either way up. No sheet's stability was tested. Structures are Cartesian, in Å.", "method": "The programs are VASP 6.6.1 (our patched build r9) and our DFT code, both without spin polarisation. Each free sheet is relaxed in r²SCAN+rVV10 in VASP, within its structure type, after a rough relaxation in PBEsol. Its band edges against the vacuum are from HSE06 in VASP, plus a shift by spin–orbit coupling. Its r²SCAN edges, which are given for comparison, are also VASP's, without the coupling. For SiH, the spin–orbit shift is from r²SCAN in VASP. For PbI₂, the spin–orbit shift is the difference between HSE06's bands with and without the coupling, in our DFT code. That sheet's bands are then interpolated onto a finer k-mesh, with the help of r²SCAN's bands with the coupling, also from our DFT code. A slightly strained common cell gives the spacing, the binding and the dipole that joining makes, which is added to the offsets. The stack is relaxed in r²SCAN+rVV10 in VASP, with no dipole correction. Its binding and dipole are from single points in r²SCAN+rVV10 in our DFT code, with a dipole correction and without spin–orbit coupling. The common cell stands for a twisted or incommensurate stack, on which the spacing and binding depend. The sheets' mixing of states and screening of each other are left out, as are excitons, and an alloy is one ordered cell. The check against measurements used only VASP, with spin–orbit shifts from r²SCAN, so the steps in our DFT code are untested against measurement.", "check_against_measurements": {"summary": "No barrier for electrons was scored against a measurement in this family. Five between dichalcogenides of Mo, W or Pt were missed by 0.07 eV on average (Baranowski 2017, Li 2021, Catanzaro 2023, Zhao 2024, Zhang 2025). The one that was found for another sheet, from MoS₂ into BN, is converted from two measurements for holes that disagree (Xing 2020, Huberich 2026), and the calculation is 1.3 eV under their mean. The barrier for holes failed its check, mostly through doubtful measurements that it missed by up to 2.8 eV, as from WSe₂ into SnS₂ (Zribi 2019). It was 0.4 to 0.5 eV too small into BN from three dichalcogenides (Ulstrup 2019, Sushko 2020, Magorrian 2022), and 0.4 too large from MoSe₂ into PbI₂ (Xiao 2020). From WS₂ into GaS it is 0.97 eV, against 0.58 for stoichiometric GaS and 0.92 for a sulphur-poor film (Lu 2021). The least change below is a guess from those misses. No binding energy was checked.", "properties": {"barrier for electrons": {"bar": "unchecked", "least_change_taken_as_resolved": "0.6 eV"}}, "failed": {"barrier for holes": "an error in a change of 1.12 eV, against a bar of 0.35 and 1.07 for predicting no change, mostly through three doubtful measurements among nine"}}, "first": {"name": "SiH", "formula": "SiH", "structure_type": "a honeycomb capped on both sides", "edges_against_the_facing_vacuum_eV": {"r2SCAN": {"valence": -5.288, "conduction": -2.831}, "HSE06": {"valence": -5.566, "conduction": -2.642}, "HSE06_with_spin_orbit_shift": {"valence": -5.55, "conduction": -2.643}}, "edges_in_this_cell's_zone": ["Γ", "M"], "gap_eV": 2.907, "least_direct_gap_eV": 3.195, "vacuum_rise_from_far_to_facing_side_eV": -0.0, "before_relaxing": {"symbols": ["H", "Si", "Si", "H"], "cell": [[3.7074, 0.0, 0.0], [-1.8537, 3.210703, 0.0], [0.0, 0.0, 17.428893]], "positions": [[0.0, 0.0, 7.0], [0.0, 0.0, 8.42], [-0.0, 2.140468, 9.008893], [-0.0, 2.140468, 10.428893]]}, "relaxed": {"symbols": ["H", "Si", "Si", "H"], "cell": [[3.856507, 0.0, 0.0], [-1.928253, 3.339833, 0.0], [0.0, 0.0, 17.708693]], "positions": [[0.0, 0.0, 7.0], [0.0, 0.0, 8.491607], [0.0, 2.226555, 9.217086], [0.0, 2.226555, 10.708693]]}}, "second": {"name": "PbI2", "formula": "PbI2", "structure_type": "octahedra, like CdI₂", "edges_against_the_facing_vacuum_eV": {"r2SCAN": {"valence": -6.648, "conduction": -3.652}, "HSE06": {"valence": -6.923, "conduction": -3.611}, "HSE06_with_spin_orbit_shift": {"valence": -6.747, "conduction": -4.297}}, "edges_in_this_cell's_zone": ["0.29 Å⁻¹ from Γ", "Γ"], "gap_eV": 2.45, "least_direct_gap_eV": 2.702, "vacuum_rise_from_far_to_facing_side_eV": 0.0, "before_relaxing": {"symbols": ["I", "Pb", "I"], "cell": [[4.4902, 0.0, 0.0], [-2.2451, 3.888627, 0.0], [0.0, 0.0, 17.543427]], "positions": [[0.0, 2.592418, 7.0], [0.0, 0.0, 8.771713], [2.2451, 1.296209, 10.543427]]}, "relaxed": {"symbols": ["I", "Pb", "I"], "cell": [[4.564774, 0.0, 0.0], [-2.282387, 3.95321, 0.0], [0.0, 0.0, 17.767776]], "positions": [[-0.0, 2.635473, 7.0], [-0.0, 0.0, 8.883888], [2.282387, 1.317737, 10.767776]]}}, "alignment": "type II, with electrons in PbI₂ and holes in SiH, 1.24 eV apart", "barriers_from_first_into_second_eV": {"electron": -1.667, "hole": 1.21}, "stack": {"principal_strains": [[0.0126, 0.0126], [-0.0122, -0.0122]], "spacing_A": 2.899, "rigid_binding_meV_per_A2": 6.42, "rise_of_second_sheet_by_the_dipole_eV": -0.013, "before_relaxing": {"symbols": ["H", "Si", "Si", "H", "H", "Si", "Si", "H", "H", "Si", "Si", "H", "H", "Si", "Si", "H", "I", "Pb", "I", "I", "Pb", "I", "I", "Pb", "I"], "cell": [[7.810316, 0.0, 0.0], [-3.905158, 6.763932, 0.0], [0.0, 0.0, 24.392469]], "positions": [[0.0, 0.0, 7.0], [0.0, 0.0, 8.491607], [-0.0, 2.254644, 9.217086], [-0.0, 2.254644, 10.708693], [-1.952579, 3.381966, 7.0], [-1.952579, 3.381966, 8.491607], [-1.952579, 5.63661, 9.217086], [-1.952579, 5.63661, 10.708693], [3.905158, 0.0, 7.0], [3.905158, 0.0, 8.491607], [3.905158, 2.254644, 9.217086], [3.905158, 2.254644, 10.708693], [1.952579, 3.381966, 7.0], [1.952579, 3.381966, 8.491607], [1.952579, 5.63661, 9.217086], [1.952579, 5.63661, 10.708693], [2.913439, 0.17, 17.392469], [4.215158, 2.424644, 15.508581], [1.611719, 2.424644, 13.624693], [-0.991719, 2.424644, 17.392469], [0.31, 4.679288, 15.508581], [-2.293439, 4.679288, 13.624693], [2.913439, 4.679288, 17.392469], [0.31, 0.17, 15.508581], [5.516877, 0.17, 13.624693]]}, "relaxed": {"symbols": ["H", "Si", "Si", "H", "H", "Si", "Si", "H", "H", "Si", "Si", "H", "H", "Si", "Si", "H", "I", "Pb", "I", "I", "Pb", "I", "I", "Pb", "I"], "cell": [[7.810316, 0.0, 0.0], [-3.905158, 6.763932, 0.0], [0.0, 0.0, 24.402216]], "positions": [[-0.000394, 0.000303, 7.0], [-0.000123, -3e-06, 8.491866], [-0.001347, 2.254443, 9.19472], [-0.00381, 2.254368, 10.686957], [-1.953009, 3.382039, 7.000527], [-1.952655, 3.382479, 8.49269], [-1.951879, 5.638472, 9.189983], [-1.950549, 5.641933, 10.680271], [3.906202, 0.000683, 7.000248], [3.905789, 6.8e-05, 8.492222], [3.905584, 2.254673, 9.197173], [3.906075, 2.254857, 10.690594], [1.952622, 3.380848, 7.000697], [1.952434, 3.381369, 8.492948], [1.953118, 5.634942, 9.192747], [1.953949, 5.631663, 10.684155], [2.912638, 0.168851, 17.402216], [4.215306, 2.424601, 15.493483], [1.615948, 2.425762, 13.58019], [-0.990471, 2.424645, 17.401976], [0.30989, 4.678808, 15.495494], [-2.296567, 4.671275, 13.590473], [2.912804, 4.680483, 17.402147], [0.309557, 0.170177, 15.495398], [5.514995, 0.176937, 13.584006]]}}, "run_times": ["HSE06 bands of a free sheet in our DFT code, on 12×12 k-points (3 atoms): 80 s on 16 vCPUs (Intel Xeon).", "HSE06 bands of a free sheet with spin–orbit coupling in our DFT code, on 12×12 k-points (3 atoms): 552 s on 16 vCPUs (Intel Xeon).", "r²SCAN bands of a free sheet with spin–orbit coupling in our DFT code, on 24×24 k-points (3 atoms): 36 s on 16 vCPUs (Intel Xeon).", "single point in r²SCAN+rVV10, in our DFT code, 3 runs (9 to 25 atoms): 8 to 20 s each on 8 vCPUs (AMD EPYC, Intel Xeon)."]}